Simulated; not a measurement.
{"formula": "RhIr", "space_group": "C2/m", "property": "Bader charges", "method": {"name": "r²SCAN, with Bader's analysis of the density", "program": "our DFT code", "known_error": "In our tests on over 100 crystals, our DFT code's and VASP's mean charges of an element differed by 0.01 e in the median, and by about 0.3 e at most, in perchlorates, where our DFT code's match a calculation with all the electrons."}, "notes": ["A Bader charge is not an oxidation state: in a salt it's usually smaller, and in an alloy it also counts how the atoms share the space.", "Our own script averages the atoms' charges, and gives any maximum of the density on a bond between two like atoms of a non-metal or metalloid to those atoms.", "Electrons between the atoms, as in an electride, count as an atom's unless the density has a maximum there.", "The values leave out spin–orbit coupling."], "values": {"mean_charges_e": {"Rh": 0.08, "Ir": -0.08}, "mean_basin_volumes_Å3": {"Rh": 13.2, "Ir": 14.7}}, "structure": {"cell": {"a": 8.963, "b": 2.702, "c": 4.678, "beta": 99.98}, "sites": [["Rh", "4i", 0.1235, 0, 0.3745], ["Ir", "4i", 0.3734, 0, 0.1217]], "relaxed_in": "r²SCAN", "starting_structure": "a calculated one from the Open Quantum Materials Database"}, "ground_state": {"method": "r²SCAN", "program": "our DFT code", "energy_above_hull_meV_per_atom": 0, "magnetic_order": "none"}, "run_times": {"this_property": ["Our DFT code, r²SCAN single point with Bader charges (4 atoms, 3,456 k-points): 12 s on 16 vCPUs (AMD EPYC)."]}}